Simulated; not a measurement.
{"fragment": "Al(C2H5)2Cp", "formula": "AlC9H15", "abbreviations": {"Cp": "cyclopentadienyl, C5H5"}, "face": "θ-CuAl₂(001)", "about": "Part of a network of reactions for the thermal atomic layer deposition of CuAl2 on itself. The slab was cut from the crystal at rev-vdW-DF2's lattice (a = 6.044, c = 4.870 Å), and is 7.1 Å thick, with its lowest 55% of atoms held and Al outermost. In rev-vdW-DF2 it had the lowest surface energy of 29 endings of 9 low-index faces that aren't polar, each in its smallest cell, at chemical potentials midway between those of the film's equilibria with its two neighbouring solids. In rev-vdW-DF2's tests of this slab with Cl, CO and an adatom, a finer k-mesh than the energies' moved an energy of adsorption by up to 0.07 eV (5.8%), a wider cell (where the site was the same) by 0.02 eV (1.8%), and more held layers by 0.10 eV (8.0%), where the percentages are of those energies' mean size. The film is taken to be this form of the crystal, though it may grow in another, or be amorphous.", "method": "Plane-wave PAW DFT. rev-vdW-DF2 made the structures and vibrations, from starts that learned potentials proposed, and r²SCAN+rVV10, optB88-vdW and RPBE are single points on those structures. optB88-vdW is close kin to rev-vdW-DF2, so their agreement shows little, and RPBE has no dispersion, so it binds large fragments too weakly. A star marks what is adsorbed. Each fragment is alone in its cell on a clean face, where a film that grows is crowded and rough. Energies are electronic, with no zero-point energy unless they say so. The slab is Al80Cu30, with its lowest 60 atoms held, in a cell of 1.83 nm² by 25 Å, with a dipole correction. Its k-mesh is 2×2 shifted for structures and 3×3 for energies, which are extrapolated from a Gaussian smearing of 0.2 eV. Each energy had a search for lower electronic states. rev-vdW-DF2's also tested for a magnet, and the other methods have spin only where it found one. Free molecules and solids were relaxed in rev-vdW-DF2 too, in cells and meshes of their own, and each method has one cutoff for them and the slab. Atoms count as bonded within 1.22 times the sum of their covalent radii plus 0.1 Å, and hollows of different stacking aren't told apart. Wavenumbers are with the slab held still, so by the reduced mass the stretch of a bond to one of its atoms is too low, by up to about half where that atom is much the lighter.", "search": "The learned potential PET-MAD relaxed 112 starts, which were made by docking it at random sites. It then tried 96 changes to the lowest. Another learned potential relaxed 144 more starts. DFT relaxed 4 of the proposed structures.", "known_errors": ["Against 9 binding energies of H, O and small molecules on Ru, Rh and Ir, derived from measurements, the mean absolute error was 0.33 eV (29% of the mean size) in rev-vdW-DF2, 0.49 (43%) in r²SCAN+rVV10, 0.33 (29%) in optB88-vdW and 0.29 (25%) in RPBE. In rev-vdW-DF2, all of them were too strong. RPBE's error is mostly that of NH₃ and two alkanes, which it binds too weakly or not at all. In rev-vdW-DF2, 7 differences between them of over 0.2 eV (0.61 on average) were 25% off, and 100% had the right sign. So rev-vdW-DF2 missed our pass mark (0.2 eV and 25%, with differences under 50% off and 85% right in sign). Trends between faces are barely tested. No measured case had a halogen, a precursor or a large ligand, or was on Mo or a compound.", "In all 26 whole reactions that were checked against tabulated enthalpies (of metal halides, carbonyls and RuO₄), all four methods put the way from the gaseous precursor to the film too far uphill, by a mean 1.6 to 1.9 eV a molecule (47% to 57% of the mean size). Their spread doesn't show this error, and how it's shared among the steps is unknown.", "A random 75 early fragments were searched again, about three times as hard and from another seed. In rev-vdW-DF2 that found a state over 0.1 eV lower (3% of a mean formation energy) in 6 of them, by at most 0.8 eV. The larger ones among them had had about 50 to 65 starts on PET-MAD, where later ones have 112."], "first_starts_that_became_something_else_on_PET-MAD": {"Al(C2H5)(Cp)* + C2H5*": 8, "Al(cyclo[CH(CH2CH3)CHCHCHCH])(C2H5)*": 2, "Al(cyclo[CH(CH3)CHCHCHCHCH])(C2H5)* + H*": 1, "Al(C2H5)2* + (Cp)*": 1}, "adsorption_energy_eV": {"reaction": "Al(C2H5)2Cp(g) → Al(C2H5)2(Cp)*", "rev-vdW-DF2": -1.16, "r²SCAN+rVV10": -1.34, "optB88-vdW": -1.15, "RPBE": 0.55, "range": "1.89 eV, 180% of their mean size (0.19 eV without RPBE)", "signs": "differ, but only by RPBE's"}, "formation_energy_eV": {"reaction": "Al(solid) + 9 CH4(g) → Al(C2H5)2(Cp)* + 10.5 H2(g)", "rev-vdW-DF2": 7.47, "r²SCAN+rVV10": 8.32, "optB88-vdW": 7.27, "RPBE": 10.29, "range": "3.02 eV, 36% of their mean size (1.05 eV without RPBE)", "signs": "agree"}, "desorption": {"about": "Whole, by detailed balance with an ideal gas, assuming that every collision sticks with no barrier, on 15 sites a nm². It may react sooner. The adsorbate's atoms vibrate harmonically on a rigid slab, with imaginary modes and those under 50 cm⁻¹ raised to that, which understates the entropy of what is loosely bound.", "°C": [200, 300, 400], "rev-vdW-DF2_zero_point_change_on_adsorbing_eV": -0.05, "free_energy_of_adsorption_at_10_Pa_eV": {"rev-vdW-DF2": [0.39, 0.72, 1.05], "r²SCAN+rVV10": [0.2, 0.53, 0.86], "optB88-vdW": [0.39, 0.72, 1.05]}, "log10_rate_constant_per_s": {"rev-vdW-DF2": [8.0, 10.1, 11.6], "r²SCAN+rVV10": [6.0, 8.5, 10.2], "optB88-vdW": [8.0, 10.1, 11.6], "range": [2.0, 1.6, 1.4]}, "unbound_at_this_structure_or_too_weakly_bound_for_a_rate_in": ["RPBE"]}, "in_rev-vdW-DF2": {"bonded": "Al to 2 Al and 1 Cu; C to 1 Al (×4)", "bonds_to_the_slab_Å": {"Al1–Cu(s)": [2.69], "Al1–Al(s)": [2.7, 2.7], "C9–Al(s)": [2.37], "C16–Al(s)": [2.06], "C18–Al(s)": [2.38], "C22–Al(s)": [2.1]}, "own_bonds_Å": {"Al1–C2": 2.08, "C2–C5": 1.53, "Al1–C9": 2.1, "C9–C12": 1.54, "C16–C18": 1.5, "C18–C20": 1.38, "C20–C22": 1.47, "Al1–C24": 1.99, "C16–C24": 1.55, "C22–C24": 1.56}, "bader_charge_e": -1.67, "bader_charges_e": {"Al1": 2.04, "C2": -0.73, "C5": 0.03, "C9": -0.82, "C12": 0.03, "C16": -0.57, "C18": -0.3, "C20": -0.13, "C22": -0.53, "C24": -0.6}, "work_function_eV": {"clean": 4.06, "with_it": 3.71}, "d_band_centre_of_the_bonded_atoms_when_clean_eV": -3.81, "largest_move_of_a_slab_atom_Å": 0.42, "wavenumbers_cm-1": "68 72 82 90 98 114 120 147 155 173 217 234 252 256 268 283 307 313 400 458 482 497 539 557 598 709 721 771 801 870 874 879 891 918 946 948 951 973 976 983 992 1057 1073 1137 1167 1168 1194 1200 1202 1230 1293 1354 1356 1378 1379 1435 1437 1440 1443 1449 2772 2840 2845 2886 2908 2910 2920 2960 2962 2967 2972 2984 2999 3063 3084", "poses_and_their_eV_above_it_on_the_structures_mesh": [["Al to 2 Al and 1 Cu; C to 1 Al (×4)", 0.0], ["Al to 2 Al and 1 Cu; C to 1 Al (×4)", 0.04], ["Al to 2 Al and 1 Cu; C to 1 Al (×5)", 0.06], ["Al to 2 Al; C to 1 Al (×3)", 0.14]], "structure_Å": "Al1 0.00 0.00 1.84; C2 -0.47 -1.89 2.58; H3 -0.40 -2.81 1.96; H4 0.46 -1.98 3.18; C5 -1.70 -2.00 3.48; H6 -1.79 -3.00 3.93; H7 -1.67 -1.28 4.31; H8 -2.63 -1.82 2.92; C9 -1.53 1.29 2.48; H10 -1.97 0.47 3.09; H11 -2.46 1.67 1.99; C12 -0.97 2.39 3.40; H13 -1.77 2.85 4.01; H14 -0.21 2.01 4.08; H15 -0.51 3.20 2.81; C16 2.46 1.80 2.04; H17 2.14 2.75 2.51; C18 3.92 1.52 2.22; H19 4.69 2.28 2.39; C20 4.11 0.16 2.39; H21 5.08 -0.32 2.59; C22 2.83 -0.56 2.29; H23 2.78 -1.47 2.89; C24 1.77 0.53 2.60; H25 1.69 0.63 3.71; Cu(s) 0.50 0.09 -0.79; Al(s) -1.32 1.63 0.14; Al(s) -0.99 -1.77 0.07; Al(s) 1.91 2.00 0.06; Al(s) 4.71 0.98 0.04; Al(s) 2.52 -1.25 0.33"}, "notes_on_the_results": {"doubts": ["It has a ring that lies on the slab, and holds its Al by only one carbon, so it's well on the way to splitting."]}, "run_times": ["a search for a fragment's poses with the learned potential PET-MAD (135 atoms): 1,221 s on 16 vCPUs (Intel Xeon).", "relaxations with a learned potential, and not DFT (135 atoms): 29 s on one shared H100.", "rev-vdW-DF2 relaxation of a slab, 5 runs (110 to 135 atoms): 31 to 692 s each on 16 vCPUs (AMD EPYC, Intel Xeon).", "rev-vdW-DF2 single point on a slab, with a search for lower electronic states, 3 runs (110 to 135 atoms): 31 to 286 s each on 16 vCPUs (AMD EPYC).", "r²SCAN+rVV10 single point on a slab, with a search for lower electronic states, 2 runs (110 to 135 atoms): 165 to 418 s each on 16 vCPUs (AMD EPYC).", "optB88-vdW single point on a slab, with a search for lower electronic states, 2 runs (110 to 135 atoms): 66 to 129 s each on 16 vCPUs (AMD EPYC, Intel Xeon).", "RPBE single point on a slab, with a search for lower electronic states, 2 runs (110 to 135 atoms): 41 to 55 s each on 16 vCPUs (AMD EPYC).", "rev-vdW-DF2 force constants of an adsorbate by finite differences in the DFT code, 5 runs (135 atoms): 633 to 2,189 s each on 16 vCPUs (AMD EPYC, Intel Xeon)."]}